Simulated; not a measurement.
{"formula": "SrTcCl6", "space_group": "R-3", "property": "altermagnetism and spin splitting", "method": {"name": "r²SCAN+rVV10", "program": "our DFT code", "known_error": "Its classing of a given order agreed with a second analysis for all 137 antiferromagnets in our tests, so it is as sure as the calculated order and structure."}, "notes": ["The remaining notes are on the crystal's structure and ground state.", "Without a U, the gap in r²SCAN+rVV10 of a compound with moments on an open d shell can be several times too narrow.", "r²SCAN+rVV10 can choose the wrong magnetic order, or give one to a crystal that really has none."], "values": {"is_altermagnet": false, "largest_spin_moment_within_a_sphere_μB": 2.05}, "structure": {"cell": {"a": 6.369, "c": 17.819}, "sites": [["Sr", "3a", 0, 0, 0], ["Tc", "3b", 0, 0, 0.5], ["Cl", "18f", 0.0105, 0.3861, 0.0909]], "relaxed_in": "r²SCAN+rVV10", "starting_structure": "a calculated one from the Alexandria database"}, "ground_state": {"method": "r²SCAN+rVV10", "program": "our DFT code", "energy_above_hull_meV_per_atom": 25, "magnetic_order": "antiferromagnetic"}, "repeats": [{"of": "an analysis of altermagnetism", "report": ["VASP calculated it again in r²SCAN+rVV10, from its magnetic order and with no atom moved. The largest moment in an atom's sphere is 2.05 μB, where it was 2.05.", "Spin symmetry: it isn't an altermagnet, since a translation takes one spin's atoms to the other's, which makes the two spins' bands the same at every k-point. None of the orders that the ground state searched is one.", "VASP made no search of its own for magnetic orders."], "run_times": {"this_calculation": ["VASP, r²SCAN+rVV10 single point (16 atoms, 12 k-points, spin-polarised, light settings): 6.3 min on 4 vCPUs (AMD EPYC).", "VASP, r²SCAN+rVV10 single point (16 atoms, 60 k-points, spin-polarised): 8.0 min on 16 vCPUs (AMD EPYC).", "Together these used 2.6 vCPU-hours."]}}], "notes_on_the_results": {"notes": ["In the calculated order, spins are opposed in 2/3 of the Tc–Tc pairs at 6.37 Å and in 2/3 at 6.99 Å. The real crystal's pattern can be another.", "It isn't an altermagnet, since a translation takes one spin's atoms to the other's, which makes the two spins' bands the same at every k-point. None of the orders that were searched is one."]}}